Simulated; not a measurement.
{"formula": "InGaTe3", "space_group": "Cc", "property": "relaxed structure and formation energy", "method": {"name": "r²SCAN+rVV10", "program": "dft", "known_error": "On compounds with a large volume per atom in our tests, it missed measured formation enthalpies by 0.06 eV per atom and volumes by 1.7% on average. Its competing phases and elements may have used any of our builds. Put on one zero, their energies agreed within 0.13 meV per atom in nine of ten, but about one magnetic run in fifty ended in another state."}, "notes": ["A learned potential took the relaxation's first steps, and DFT finished it. No distortion of lower symmetry was looked for, except any that an order of spins or orbitals brings, so the crystal may be unstable against one.", "The values with spin–orbit coupling rest on a further run, with no atom moved. All the others leave it out.", "The hull is built from a list of measured and predicted phases of these elements, in the same method. Most of those were relaxed by a learned potential and then loosely by DFT, which in a few left the potential's cell as it was.", "A label such as Te1 counts that element's sites, in the structure's order.", "The formation energy is relative to fcc In, α-Ga and trigonal Te.", "Our list of phases has no other structure of this formula, so none was compared.", "Without spin–orbit coupling, a narrow gap in r²SCAN+rVV10 of a compound of Sb, Te, Hg or Tl can be too wide as well as too narrow.", "With spin–orbit coupling a gap in r²SCAN+rVV10 is usually too narrow, so it needn't be nearer the real one than the gap without."], "values": {"formation_energy_eV_per_atom": -0.397, "energy_above_hull_meV_per_atom": 3, "cohesive_energy_eV_per_atom": 3.04, "band_gap_eV": 0.96, "gap_is_direct": false, "least_direct_gap_eV": 1.07, "density_g_per_cm3": 5.62, "volume_Å3_per_atom": 33.55, "magnetic_order": "none", "formation_energy_with_spin_orbit_eV_per_atom": -0.392, "band_gap_with_spin_orbit_eV": 0.8, "least_direct_gap_with_spin_orbit_eV": 0.89, "dimensions_of_bonding": 3, "is_polar": true, "nearest_neighbours_Å": {"Ga–Te": 2.57, "In–Te": 2.73}, "neighbours": {"In": "4 Te at 2.73 to 2.85 Å [InTe₄ tetrahedron, angles 99 to 119°]", "Ga": "4 Te at 2.57 to 2.69 Å [GaTe₄ tetrahedron]", "Te1": "1 Ga at 2.57 Å and 1 In at 2.73 Å (Ga–Te–In 101°)", "Te2": "2 Ga at 2.68 and 2.69 Å and 1 In at 2.85 Å", "Te3": "1 Ga at 2.65 Å and 2 In at 2.83 and 2.84 Å"}, "lowest_mixture_of_other_formulas": [{"formula": "Ga2Te3", "space_group": "Cc", "share_of_atoms": 0.5, "formation_energy_eV_per_atom": -0.382, "structure_is_from": "the Materials Project"}, {"formula": "In2Te3", "space_group": "Cc", "share_of_atoms": 0.5, "formation_energy_eV_per_atom": -0.42, "structure_is_from": "our own calculations"}], "energy_above_that_mixture_meV_per_atom": 3}, "structure": {"cell": {"a": 7.439, "b": 12.891, "c": 7.454, "beta": 110.14}, "sites": [["In", "4a", 0, 0.0895, 0], ["Ga", "4a", 0.0264, 0.2515, 0.5003], ["Te", "4a", 0.1097, 0.4162, 0.3521], ["Te", "4a", 0.1444, 0.2715, 0.8813], ["Te", "4a", 0.18, 0.085, 0.4014]], "relaxed_in": "r²SCAN+rVV10", "before_relaxation": {"source": "a calculated one, made by putting other elements into a structure from the Materials Project or the Crystallography Open Database and relaxing it with the learned potential PET-OMat", "space_group": "Cc", "cell": {"a": 7.576, "b": 13.234, "c": 7.583, "beta": 109.59}, "sites": [["In", "4a", 0, 0.0903, 0], ["Ga", "4a", 0.0282, 0.2494, 0.4996], ["Te", "4a", 0.1136, 0.4101, 0.3469], ["Te", "4a", 0.1459, 0.2697, 0.8789], ["Te", "4a", 0.1775, 0.083, 0.3995]]}}, "notes_on_the_results": {"notes": ["Through its 4 Te, In shares corners with 2 In (In–Te–In 101°) and 5 Ga. Through its 4 Te, Ga shares corners with 5 In and 2 Ga (Ga–Te–Ga 105°).", "No moments survive from a start with parallel spins.", "The band gap is indirect, from Γ to a point near k = (0.33, 1, −0.33). The least direct gap lies at Γ. Here k is in the reciprocal axes of the conventional cell."]}, "run_times": {"relaxation_and_ground_state": ["The learned potential PET-MAD, first guess at the structure, which DFT may not use (10 atoms): 19 s on 4 vCPUs (AMD EPYC).", "r²SCAN+rVV10 single point, 2 runs (10 atoms): 3 s (5×5×5 k-mesh) and 3 s (3×3×3 k-mesh, spin-polarised) on one H100 GPU.", "r²SCAN+rVV10 single point (10 atoms, 3×3×3 k-mesh): 7 s on 4 vCPUs (AMD EPYC).", "r²SCAN+rVV10 relaxation (10 atoms, 4×4×4 k-mesh, 5 steps): 25 s on 4 vCPUs (AMD EPYC).", "r²SCAN+rVV10 single point with band energies (10 atoms, 3×3×3 k-mesh, bands at 77 k-points): 25 s on 4 vCPUs (AMD EPYC).", "r²SCAN+rVV10 single point with band energies (10 atoms, 3×3×3 k-mesh, bands at 24 k-points): 3 s on one H100 GPU.", "r²SCAN+rVV10+SOC single point with band energies (10 atoms, 3×3×3 k-mesh, bands at 9 k-points): 30 s on 4 vCPUs (AMD EPYC).", "r²SCAN+rVV10+SOC single point with band energies (10 atoms, 3×3×3 k-mesh, with a search for the band edges over many further k-points): 22 s on 16 vCPUs (AMD EPYC).", "Together these used 13 vCPU-minutes and 9 s of an H100."]}}